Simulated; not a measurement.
{"formula": "Zr7Te", "space_group": "Fm-3m", "property": "plasma frequency and Fermi velocity", "method": {"name": "r²SCAN", "program": "The DFT code and BoltzTraP2 26.3.1", "known_error": "In our tests on 28 metals, its plasma frequencies missed the measured ones by 13% in the median and were mostly too high, most of all in the magnets Fe and FeSn, at 1.7 and 2.6 times the measured."}, "notes": ["BoltzTraP2 interpolated the bands from 120 irreducible k-points. The sums over the Fermi surface are at 300 K, without spin–orbit coupling. The plasma frequency is Drude's, unscreened. All electrons are taken to have one mean free path λ, which isn't calculated. Correlations that make electrons heavier are left out."], "values": {"plasma_frequency_eV": 4.71, "rms_fermi_velocity_1e5_m_per_s": 4.5, "resistivity_times_mean_free_path_1e-16_ohm_m2": 10.6}, "structure": {"cell": {"a": 8.979}, "sites": [["Zr", "4a", 0, 0, 0], ["Zr", "24d", 0, 0.25, 0.25], ["Te", "4b", 0.5, 0.5, 0.5]], "relaxed_in": "r²SCAN", "starting_structure": "a calculated one from the Alexandria database"}, "ground_state": {"method": "r²SCAN", "program": "dft", "energy_above_hull_meV_per_atom": 108, "magnetic_order": "none"}, "notes_on_the_results": {"notes": ["On their own k-mesh, these sums have 0.95 states per eV and atom at the Fermi level."]}, "run_times": {"this_property": ["r²SCAN single point with band energies, 3 runs (8 atoms, 6×6×6 k-mesh): from 8 s (bands at 22 k-points) to 18 s (bands at 120 k-points) on 4 vCPUs (AMD EPYC), summing to 38 s.", "r²SCAN single point with band energies, 2 runs (8 atoms, 6×6×6 k-mesh, bands at 320 k-points): 12 to 14 s each on 16 vCPUs (AMD EPYC).", "BoltzTraP2, band interpolation and Boltzmann transport, 3 runs (8 atoms): from 5 s (7 bands, 22 irreducible k-points) to 6 s (8 bands, 120 irreducible k-points) on 4 vCPUs (Intel Xeon), summing to 16 s.", "Together these used 11 vCPU-minutes."]}}